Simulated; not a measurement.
{"material": "amorphous Y₀.₇Si₀.₃O₁.₄₁N₀.₁₆ on GaN", "family": "amorphous insulators on GaN and silicon carbide", "design": {"channel": "GaN", "host": "Y", "guest": "Si", "share": 0.3, "nitrogen": 0.1}, "what": "one cell of amorphous Y₀.₇Si₀.₃O₁.₄₁N₀.₁₆", "formula": "Y28N6O57Si12", "method": "Quenched from the melt with the learned potential PET-MAD, which also gave the vibrations, and relaxed with its cell in r²SCAN (our DFT code). The gap with vibrations is from one snapshot, so its difference from the gap at rest is noisy. A gap is at Γ. It passes over one filled level for every 20 anions, and up to as many empty ones that are spread over fewer than ten atoms. The optical permittivity is from r²SCAN in VASP.", "check_against_measurements": {"summary": "Barriers for holes were compared with 18 photoemission values from three groups, mostly of simple oxides on GaN. A change of insulator within one group's values was 0.63 eV off, against 1.03 eV for predicting no change, but among the metal oxides alone it was hardly better than predicting no change. Barriers for electrons failed the same check (1.6 eV off, no better than no change), and oxynitrides, the interface's own dipole and the other properties are unchecked.", "properties": {"barrier for holes": {"bar": "missed, with an error in a change of 0.63 eV, where 0.5 was allowed and predicting no change gives 1.03", "least_change_taken_as_resolved": "0.65 eV"}}, "failed": {"barrier for electrons": "an error in a change of 1.63 eV, against a bar of 0.50 and 1.60 for predicting no change"}}, "known_limit": "Against 12 measured cases on GaN and SiC, ten of this method's conduction edges were within about 0.8 eV, as often high as low. MgO's was about 3 eV too low, and that of an oxide of Al and Ti 1.5 eV too high. So a change in the barrier for electrons between insulators was no better than predicting none.", "caveats": ["By our own rule, a cell is partly crystallised if its cations' strongest Bragg peak is over half a perfect crystal's. Glassy ones have 0.15 to 0.4 of it, and some lie between.", "The hybrid's gaps of these glasses can miss those of real films by about 2 eV either way. Silica's is 9.9 eV against a measured 8.9 (Afanas'ev and Stesmans, 2000), and MgO's barriers on GaN are 2.3 eV for holes and 0.1 for electrons, against a measured 1.2 and 2.8 (Supardan and colleagues, 2019)."], "quench_ps": 13.8, "partly_crystallised": false, "density_g_cm3": 4.446, "optical_permittivity_zz": 3.608, "gap_ev": {"r2scan": 3.898, "hse06": 4.726, "dielectric_dependent_pbe0": 5.685, "dielectric_dependent_pbe0_with_vibrations": 5.487}, "cations": {"Si": {"anions_around": 4.0, "median_bond_angstrom": 1.648}, "Y": {"anions_around": 6.571, "median_bond_angstrom": 2.346}}, "largest_force_left_ev_angstrom": 0.038, "structure_from_learned_potential": {"lattice_angstrom": [[11.284, 0.0, 0.0], [0.0, 11.284, 0.0], [0.0, 0.0, 11.284]], "sites_fractional": [["O", 0.1544, 0.8957, 0.8844], ["O", 0.3403, 0.3889, 0.8166], ["Y", 0.615, 0.1256, 0.9384], ["O", 0.6105, 0.929, 0.9126], ["Y", 0.0437, 0.2966, 0.2265], ["Y", 0.0167, 0.6875, 0.1465], ["N", 0.0305, 0.6195, 0.3559], ["Y", 0.2814, 0.729, 0.7026], ["O", 0.4268, 0.7376, 0.5728], ["O", 0.0855, 0.4091, 0.0698], ["Si", 0.6181, 0.1119, 0.4247], ["O", 0.8024, 0.7469, 0.8831], ["Y", 0.7794, 0.8797, 0.0264], ["O", 0.6201, 0.6023, 0.5922], ["O", 0.713, 0.5833, 0.034], ["Si", 0.2794, 0.1441, 0.097], ["Si", 0.2583, 0.9462, 0.4831], ["Y", 0.0061, 0.744, 0.8386], ["O", 0.3917, 0.4683, 0.162], ["Y", 0.8457, 0.2444, 0.4738], ["O", 0.7249, 0.3632, 0.5708], ["Y", 0.3077, 0.2108, 0.4236], ["Y", 0.7797, 0.9014, 0.6381], ["Si", 0.408, 0.2791, 0.8971], ["O", 0.7954, 0.5869, 0.4312], ["O", 0.1173, 0.8708, 0.2006], ["O", 0.6249, 0.994, 0.336], ["O", 0.4788, 0.3915, 0.6188], ["N", 0.1718, 0.0685, 0.4625], ["N", 0.8275, 0.0751, 0.0119], ["Y", 0.7235, 0.8159, 0.3266], ["N", 0.6727, 0.2282, 0.3451], ["O", 0.511, 0.5932, 0.3187], ["Si", 0.5658, 0.7347, 0.5855], ["N", 0.3126, 0.0117, 0.0372], ["O", 0.9766, 0.3438, 0.8683], ["O", 0.1379, 0.1481, 0.1352], ["O", 0.4387, 0.3784, 0.3658], ["O", 0.1654, 0.8337, 0.4504], ["O", 0.9341, 0.1533, 0.3098], ["Y", 0.5274, 0.6449, 0.1179], ["Y", 0.5854, 0.2274, 0.6559], ["Si", 0.7191, 0.6329, 0.8952], ["Si", 0.3467, 0.4146, 0.6663], ["O", 0.9626, 0.1896, 0.6271], ["O", 0.1914, 0.654, 0.8702], ["O", 0.0047, 0.4673, 0.6044], ["Y", 0.5262, 0.2928, 0.1893], ["O", 0.7161, 0.184, 0.7879], ["Y", 0.7702, 0.1003, 0.2085], ["Y", 0.0704, 0.0078, 0.6476], ["O", 0.2864, 0.568, 0.3609], ["O", 0.9218, 0.398, 0.3556], ["O", 0.7443, 0.5224, 0.8148], ["O", 0.4903, 0.1432, 0.4876], ["O", 0.3967, 0.6308, 0.987], ["O", 0.8561, 0.3889, 0.0661], ["O", 0.2797, 0.942, 0.6294], ["Y", 0.0849, 0.3103, 0.7063], ["Si", 0.9728, 0.4325, 0.9818], ["O", 0.9665, 0.8224, 0.0196], ["O", 0.5861, 0.6949, 0.8983], ["O", 0.8663, 0.7198, 0.6558], ["Si", 0.3979, 0.5026, 0.3016], ["O", 0.6511, 0.8139, 0.5005], ["O", 0.5853, 0.1129, 0.1285], ["Y", 0.0755, 0.9803, 0.0368], ["O", 0.5207, 0.3103, 0.9826], ["Si", 0.9034, 0.541, 0.3479], ["Y", 0.9998, 0.7366, 0.5208], ["O", 0.7074, 0.0915, 0.542], ["Y", 0.603, 0.463, 0.4547], ["O", 0.8538, 0.5726, 0.209], ["O", 0.643, 0.8055, 0.1572], ["O", 0.9129, 0.9694, 0.76], ["O", 0.1368, 0.1308, 0.7858], ["Y", 0.1497, 0.4802, 0.4691], ["O", 0.3989, 0.7941, 0.1678], ["O", 0.3569, 0.9282, 0.3772], ["Y", 0.4598, 0.972, 0.2071], ["O", 0.9223, 0.9123, 0.4946], ["Y", 0.8908, 0.1487, 0.8384], ["O", 0.8553, 0.9186, 0.2337], ["O", 0.6025, 0.8178, 0.7079], ["O", 0.1969, 0.6537, 0.125], ["O", 0.9688, 0.5743, 0.9651], ["O", 0.174, 0.3323, 0.3543], ["Y", 0.2873, 0.7885, 0.0001], ["Y", 0.8117, 0.5314, 0.6406], ["Y", 0.0287, 0.982, 0.3408], ["Si", 0.5476, 0.8223, 0.8416], ["O", 0.3002, 0.2561, 0.9988], ["Si", 0.7683, 0.487, 0.1256], ["O", 0.3594, 0.1685, 0.2198], ["O", 0.2787, 0.5372, 0.637], ["O", 0.2551, 0.3208, 0.5971], ["O", 0.6582, 0.4391, 0.1972], ["Y", 0.2584, 0.51, 0.0018], ["Y", 0.3035, 0.028, 0.8219], ["O", 0.1006, 0.7831, 0.6716], ["Y", 0.2588, 0.7527, 0.296], ["N", 0.4504, 0.1672, 0.8083], ["O", 0.4045, 0.8386, 0.8352]]}, "structure_after_r2scan": {"lattice_angstrom": [[11.397, 0.135, -0.034], [0.135, 11.001, 0.132], [-0.034, 0.132, 11.389]], "sites_fractional": [["O", 0.1481, 0.9075, 0.9007], ["O", 0.3317, 0.3951, 0.8088], ["Y", 0.5975, 0.1247, 0.9366], ["O", 0.6038, 0.9253, 0.918], ["Y", 0.0457, 0.2887, 0.2263], ["Y", 0.018, 0.6846, 0.1522], ["N", 0.0233, 0.6223, 0.3577], ["Y", 0.2831, 0.7307, 0.7021], ["O", 0.4307, 0.739, 0.5754], ["O", 0.0849, 0.4078, 0.0715], ["Si", 0.62, 0.1086, 0.4234], ["O", 0.7977, 0.7613, 0.8695], ["Y", 0.7748, 0.8739, 0.0298], ["O", 0.6238, 0.604, 0.6038], ["O", 0.7299, 0.6072, 0.0326], ["Si", 0.2861, 0.143, 0.0922], ["Si", 0.2575, 0.9426, 0.4838], ["Y", 0.0089, 0.7528, 0.8446], ["O", 0.3938, 0.468, 0.1647], ["Y", 0.8416, 0.2398, 0.4711], ["O", 0.7213, 0.3588, 0.573], ["Y", 0.31, 0.2014, 0.4156], ["Y", 0.7843, 0.8996, 0.6437], ["Si", 0.4, 0.2836, 0.8916], ["O", 0.7883, 0.585, 0.4289], ["O", 0.1122, 0.8695, 0.2035], ["O", 0.6258, 0.9898, 0.337], ["O", 0.4737, 0.3932, 0.6188], ["N", 0.166, 0.066, 0.4598], ["N", 0.85, 0.0676, 0.0195], ["Y", 0.7194, 0.7984, 0.3301], ["N", 0.6738, 0.2272, 0.3425], ["O", 0.5124, 0.5904, 0.3195], ["Si", 0.5681, 0.7412, 0.5908], ["N", 0.3383, 0.0147, 0.0331], ["O", 0.9789, 0.3454, 0.8679], ["O", 0.1465, 0.1436, 0.132], ["O", 0.4401, 0.3732, 0.3689], ["O", 0.1739, 0.8217, 0.4567], ["O", 0.9337, 0.1462, 0.3086], ["Y", 0.5289, 0.6386, 0.1153], ["Y", 0.582, 0.2201, 0.6537], ["Si", 0.725, 0.6392, 0.8891], ["Si", 0.3401, 0.4159, 0.6599], ["O", 0.9571, 0.1995, 0.6303], ["O", 0.1954, 0.6587, 0.8711], ["O", 0.0085, 0.4851, 0.601], ["Y", 0.5297, 0.2932, 0.1901], ["O", 0.7076, 0.1689, 0.7899], ["Y", 0.7729, 0.0923, 0.2106], ["Y", 0.069, 0.0102, 0.6462], ["O", 0.2877, 0.5673, 0.3594], ["O", 0.9261, 0.3939, 0.3611], ["O", 0.7562, 0.521, 0.8202], ["O", 0.4941, 0.1407, 0.4869], ["O", 0.3984, 0.6301, 0.9872], ["O", 0.8586, 0.3921, 0.0623], ["O", 0.2805, 0.9422, 0.6285], ["Y", 0.0842, 0.3159, 0.7055], ["Si", 0.9753, 0.4337, 0.9804], ["O", 0.9587, 0.8181, 0.0246], ["O", 0.5865, 0.6882, 0.8887], ["O", 0.8684, 0.7154, 0.6567], ["Si", 0.3997, 0.5007, 0.3024], ["O", 0.6556, 0.8147, 0.5046], ["O", 0.5963, 0.1124, 0.1258], ["Y", 0.0517, 0.9862, 0.0441], ["O", 0.5091, 0.3132, 0.979], ["Si", 0.9002, 0.5402, 0.3512], ["Y", 0.0084, 0.7258, 0.5351], ["O", 0.7094, 0.0867, 0.5405], ["Y", 0.5935, 0.4671, 0.4684], ["O", 0.8512, 0.5705, 0.2122], ["O", 0.6337, 0.81, 0.1615], ["O", 0.9161, 0.9706, 0.7629], ["O", 0.1391, 0.1362, 0.7777], ["Y", 0.1494, 0.4772, 0.4601], ["O", 0.3983, 0.7887, 0.1688], ["O", 0.3539, 0.9331, 0.3762], ["Y", 0.4697, 0.9655, 0.2022], ["O", 0.9317, 0.9127, 0.5083], ["Y", 0.8846, 0.1503, 0.838], ["O", 0.8525, 0.9021, 0.2429], ["O", 0.5988, 0.8301, 0.7077], ["O", 0.1974, 0.6541, 0.1243], ["O", 0.972, 0.5787, 0.9618], ["O", 0.1777, 0.3296, 0.3457], ["Y", 0.2879, 0.7936, 0.002], ["Y", 0.8121, 0.5273, 0.6423], ["Y", 0.0257, 0.9706, 0.3483], ["Si", 0.5442, 0.8231, 0.84], ["O", 0.2931, 0.2603, 0.991], ["Si", 0.7718, 0.494, 0.1189], ["O", 0.3647, 0.1709, 0.2137], ["O", 0.2721, 0.5429, 0.6271], ["O", 0.2528, 0.321, 0.5911], ["O", 0.653, 0.4466, 0.1712], ["Y", 0.259, 0.5103, 0.003], ["Y", 0.2996, 0.0321, 0.8234], ["O", 0.1013, 0.7953, 0.6802], ["Y", 0.2598, 0.7565, 0.2933], ["N", 0.445, 0.1711, 0.8034], ["O", 0.4023, 0.8395, 0.8334]]}, "run_times": ["r²SCAN and HSE06 on the channel's crystal in our DFT code (4 atoms): 11 s on 16 vCPUs (Intel Xeon).", "melt, quench and vibrations of the glass with PET-MAD, 6 runs (103 atoms): 1,673 to 2,345 s each on 4 vCPUs (AMD EPYC).", "r²SCAN relaxation of the glass in our DFT code, 6 runs (103 atoms): 147 to 451 s each on 16 vCPUs (AMD EPYC, Intel Xeon).", "levels of the glass in our DFT code, once with HSE06 and twice with dielectric-dependent PBE0, 6 runs (103 atoms): 207 to 325 s each on 16 vCPUs (AMD EPYC, Intel Xeon).", "melt and quench of the insulator on the channel with PET-MAD, 10 runs (287 atoms): 1,504 to 4,053 s each on 16 vCPUs (AMD EPYC).", "r²SCAN relaxation of the stack in our DFT code, 10 runs (377 atoms): 368 to 850 s each on 16 vCPUs (AMD EPYC, Intel Xeon)."]}